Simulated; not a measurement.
{"formula": "Ce2Te7O17Br2", "space_group": "P2/c", "property": "electric field gradients and quadrupole couplings", "method": {"name": "r²SCAN", "program": "dft", "known_error": "In our tests on 74 crystals, 83 quadrupole couplings of various elements lay typically 10% from the measured ones, and within 25% four times in five, though small ones can be far off."}, "notes": ["The gradients are for atoms at rest. Vzz is the tensor's principal value of largest size. A coupling is the size of eQVzz/h, for the isotope's tabulated quadrupole moment Q (Stone, IAEA, INDC(NDS)-0833, 2021). A site's number counts its element's sites in the structure's order.", "Spin–orbit coupling is left out, which can move the gradients at and beside Ce and Te. In our tests it moved some heavy elements' by next to nothing, and Bi's in Bi₂Se₃ by over half.", "The remaining notes are on the crystal's structure and ground state.", "The gap in r²SCAN is typically 20 to 30% too narrow, by our tests.", "With spin–orbit coupling a gap in r²SCAN is usually too narrow, so it needn't be nearer the real one than the gap without."], "caution": "Some of these results are doubtful; see the notes after them.", "structure": {"cell": {"a": 9.821, "b": 5.434, "c": 20.359, "beta": 110.78}, "sites": [["Ce", "4g", 0.0047, 0.1352, 0.4086], ["Te", "2e", 0, 0.4393, 0.25], ["Te", "4g", 0.2641, 0.3261, 0.579], ["Te", "4g", 0.2852, 0.3969, 0.909], ["Te", "4g", 0.326, 0.018, 0.7552], ["Br", "4g", 0.4708, 0.1673, 0.0807], ["O", "2f", 0.5, 0.8095, 0.25], ["O", "4g", 0.098, 0.2083, 0.2142], ["O", "4g", 0.1159, 0.9016, 0.0325], ["O", "4g", 0.1377, 0.4309, 0.0882], ["O", "4g", 0.1391, 0.1658, 0.8993], ["O", "4g", 0.1576, 0.3636, 0.349], ["O", "4g", 0.2137, 0.1259, 0.6631], ["O", "4g", 0.2219, 0.4076, 0.4766], ["O", "4g", 0.2749, 0.277, 0.8013]], "relaxed_in": "r²SCAN", "starting_structure": "a measured one from the Crystallography Open Database"}, "values": {"sites": {"Ce": {"Vzz_1e21_V_per_m2": 14.2, "asymmetry": 0.58}, "Te1": {"Vzz_1e21_V_per_m2": -53.5, "asymmetry": 0.52}, "Te2": {"Vzz_1e21_V_per_m2": -50.9, "asymmetry": 0.48}, "Te3": {"Vzz_1e21_V_per_m2": -49.3, "asymmetry": 0.38}, "Te4": {"Vzz_1e21_V_per_m2": -46.3, "asymmetry": 0.45}, "Br": {"Vzz_1e21_V_per_m2": -6.94, "asymmetry": 0.99, "isotope": "79Br", "quadrupole_coupling_size_MHz": 51.8, "highest_NQR_line_MHz": 29.9}, "O1": {"Vzz_1e21_V_per_m2": 10.5, "asymmetry": 0.65, "isotope": "17O", "quadrupole_coupling_size_MHz": 6.47, "highest_NQR_line_MHz": 1.81}, "O2": {"Vzz_1e21_V_per_m2": 10.9, "asymmetry": 0.31, "isotope": "17O", "quadrupole_coupling_size_MHz": 6.74, "highest_NQR_line_MHz": 1.99}, "O3": {"Vzz_1e21_V_per_m2": 10.1, "asymmetry": 0.13, "isotope": "17O", "quadrupole_coupling_size_MHz": 6.23, "highest_NQR_line_MHz": 1.86}, "O4": {"Vzz_1e21_V_per_m2": 11.1, "asymmetry": 0.07, "isotope": "17O", "quadrupole_coupling_size_MHz": 6.85, "highest_NQR_line_MHz": 2.05}, "O5": {"Vzz_1e21_V_per_m2": 10.9, "asymmetry": 0.16, "isotope": "17O", "quadrupole_coupling_size_MHz": 6.78, "highest_NQR_line_MHz": 2.02}, "O6": {"Vzz_1e21_V_per_m2": 10.8, "asymmetry": 0.49, "isotope": "17O", "quadrupole_coupling_size_MHz": 6.68, "highest_NQR_line_MHz": 1.92}, "O7": {"Vzz_1e21_V_per_m2": 10.9, "asymmetry": 0.37, "isotope": "17O", "quadrupole_coupling_size_MHz": 6.73, "highest_NQR_line_MHz": 1.97}, "O8": {"Vzz_1e21_V_per_m2": 10.6, "asymmetry": 0.53, "isotope": "17O", "quadrupole_coupling_size_MHz": 6.55, "highest_NQR_line_MHz": 1.87}, "O9": {"Vzz_1e21_V_per_m2": 12.9, "asymmetry": 0.23, "isotope": "17O", "quadrupole_coupling_size_MHz": 7.97, "highest_NQR_line_MHz": 2.37}}}, "ground_state": {"method": "r²SCAN", "program": "dft", "energy_above_hull_meV_per_atom": 0, "magnetic_order": "none"}, "notes_on_the_results": {"notes": ["By Löwdin's projections, Br's p orbital along the axis of Vzz holds 1.91 electrons, and the two across it 1.85 each on average. These counts move charge from anions to cations, so they compare only between sites with like neighbours, and to about 0.03 electron. In our tests an imbalance of under 0.2 electron followed the gradient poorly.", "Where the asymmetry is near 1, Vzz's sign and axis say little.", "The remaining notes are on the crystal's structure and ground state.", "The ground state's band edges weren't searched for again with spin–orbit coupling, so its gap with that may be too wide."]}, "run_times": {"this_property": ["r²SCAN single point with electric field gradients (56 atoms, 40 k-points): 94 s on 16 vCPUs (Intel Xeon).", "r²SCAN single point (56 atoms, 40 k-points): 2.6 min on 16 vCPUs (Intel Xeon).", "Together these used 67 vCPU-minutes."]}}